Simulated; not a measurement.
{"formula": "LaY4Bi5", "space_group": "Immm", "property": "optical response and colour of a metal", "method": {"name": "r²SCAN+rVV10", "program": "dft", "known_error": "In our tests on 21 metals, its reflectance near 633 nm missed the measured one by 4 percentage points in the median, but by 19 to 28 in copper, TiN and AuAl₂, and in an earlier test by 38 in VN."}, "notes": ["The spectrum is that of independent particles, without local fields or spin–orbit coupling. The free electrons' damping isn't calculated, but taken as 0.1 eV. The transitions between bands are smeared by 0.1 eV, and their lifetimes, which would smooth peaks and dips, are left out.", "A reflectance is a flat surface's at normal incidence, and the colour is that of its mirror reflection in daylight. They and ε are means over polarisations. The film is free-standing and has that mean ε, and the sunlight is AM1.5G. The sphere is far smaller than the wavelength, and a value for a range is a mean over photon energy. The dip is the lowest clear local minimum from 390 to 750 nm, and its place is only rough.", "r²SCAN+rVV10 misplaces the f levels of La, so the transitions from or to them are unreliable.", "The lowest plasmon is taken as the first energy at which ε₁ rises through zero with an ε₂ under 2, or under 5 if that zero is sharp. The strongest peak of energy loss can lie far higher. Over 8 eV ε₁ often grazes zero, so the plasmon can be many eV wide, and another zero could have counted. Its energy hasn't been tested against measurement."], "values": {"unscreened_plasma_energy_of_free_electrons_eV": 1.94, "polarisation_of_plasmon_and_onset": "none, as they are those of the mean ε", "lowest_plasmon_eV": 12.83, "interband_onset_eV": null, "reflectance_percent": {"450 nm": 41, "550 nm": 41, "633 nm": 41, "650 nm": 41}, "permittivity_at_633_nm": {"ε1": 10, "ε2": 13}, "dip_in_reflectance": {"wavelength_nm": 650, "reflectance_percent": 41}, "interband_ε2": {"0.5 eV": 3.2, "0.75 eV": 1.9, "1 eV": 11, "1.25 eV": 15, "1.5 eV": 14, "2 eV": 13, "3 eV": 13, "5 eV": 8.7}, "colour_CIELAB": {"L*": 70, "a*": 0, "b*": 0, "C*": 0}, "sunlight_absorbed_by_an_opaque_piece_percent": 59, "daylight_through_a_10_nm_film_percent": 32, "width_of_hyperbolic_range_eV": 0.0, "absorption_of_a_small_sphere_in_water_um2_per_um3": {"400 to 700 nm": 11, "700 to 1350 nm": 4.2}, "mean_interband_ε2_from_800_to_2500_nm": 9.3}, "structure": {"cell": {"a": 4.496, "b": 6.37, "c": 22.485}, "sites": [["La", "2a", 0, 0, 0], ["Y", "4i", 0, 0, 0.2026], ["Y", "4i", 0, 0, 0.3994], ["Bi", "2d", 0.5, 0, 0.5], ["Bi", "4j", 0.5, 0, 0.105], ["Bi", "4j", 0.5, 0, 0.3008]], "relaxed_in": "r²SCAN+rVV10", "starting_structure": "a calculated one from the Alexandria database"}, "ground_state": {"method": "r²SCAN+rVV10", "program": "dft", "energy_above_hull_meV_per_atom": 12, "magnetic_order": "none"}, "notes_on_the_results": {"notes": ["The mean ε₁ first rises through zero at 0.47 eV, but with an ε₂ of 7.1 that is too damped to count as a plasmon. The lowest zero that is sharp, or has little loss, is the plasmon at 12.83 eV.", "Up to 8 eV, the mean ε₂ of the transitions between bands has a local peak of 16 at 1.2 eV. It is already over 1 at 0.3 eV, the lowest energy that is looked at, so no onset is given. A clear window, in which it stays under 1 just above the plasmon, is looked for only where the plasmon lies under 5 eV.", "The absorption of a small sphere of it in water has no strong, clear peak between 0.5 and 5 eV, but rises to 60 μm² per μm³ by 5 eV. The sphere's plasmon needs ε₁ near −3.5 and a small ε₂.", "From 4.43 eV to 4.53 eV, ε₁ is negative for one polarisation and positive for another. But to count as hyperbolic it has to be larger in size than ε₂ in both, and no such range is 0.05 eV wide. Within that stretch it comes nearest at 4.49 eV, where ε is −0.22 + 12i along a, 0.48 + 12i along b and −0.44 + 12i along c.", "The remaining notes are on the crystal's structure and ground state.", "Spin–orbit coupling takes the ground state's density of states at the Fermi level from 0.11 to 0.16 per eV per atom."]}, "run_times": {"this_property": ["r²SCAN+rVV10 single point with independent-particle optics (10 atoms, 240 k-points, 120-point k-mesh for the optics, 186 bands, k·p interpolation between the k-points): 45 s on 16 vCPUs (AMD EPYC)."]}}